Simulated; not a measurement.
{"formula": "GdTl", "space_group": "P4/mmm", "property": "Bader charges", "method": {"name": "r²SCAN, with Bader's analysis of the density", "program": "our DFT code", "known_error": "In our tests on over 100 crystals, our DFT code's and VASP's mean charges of an element differed by 0.01 e in the median, and by about 0.3 e at most, in perchlorates, where our DFT code's match a calculation with all the electrons."}, "notes": ["A Bader charge is not an oxidation state: in a salt it's usually smaller, and in an alloy it also counts how the atoms share the space.", "Our own script averages the atoms' charges, and gives any maximum of the density on a bond between two like atoms of a non-metal or metalloid to those atoms.", "Electrons between the atoms, as in an electride, count as an atom's unless the density has a maximum there.", "The values leave out spin–orbit coupling.", "The remaining notes are on the crystal's structure and ground state.", "r²SCAN can choose the wrong magnetic order in a metal."], "caution": "The crystal's structure or ground state is in some doubt; see the notes after the results.", "structure": {"cell": {"a": 3.482, "c": 4.523}, "sites": [["Gd", "1a", 0, 0, 0], ["Tl", "1d", 0.5, 0.5, 0.5]], "relaxed_in": "r²SCAN", "starting_structure": "a calculated one from the Materials Project"}, "values": {"mean_charges_e": {"Gd": 1.2, "Tl": -1.2}, "mean_basin_volumes_Å3": {"Gd": 21.3, "Tl": 33.5}}, "ground_state": {"method": "r²SCAN", "program": "our DFT code", "energy_above_hull_meV_per_atom": 0, "magnetic_order": "antiferromagnetic"}, "notes_on_the_results": {"notes": ["The remaining notes are on the crystal's structure and ground state.", "The crystal's relaxation began in space group Pm-3m with 2 atoms in the primitive cell, and didn't keep that symmetry.", "Learned potentials relaxed some other structures of this formula and put them higher, and DFT didn't calculate them, so one may still be lower."]}, "run_times": {"this_property": ["Our DFT code, r²SCAN single point with Bader charges (4 atoms, 1,960 k-points, spin-polarised): 33 s on 4 vCPUs (AMD EPYC)."]}}